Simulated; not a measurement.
{"formula": "Fe2AsP3", "space_group": "Pm", "property": "piezoelectric response", "method": {"name": "r²SCAN, from the Berry phases and stresses of strained cells, the Born charges and the vibrations at Γ, at 0 K", "program": "dft", "known_error": "In our tests of r²SCAN on three crystals like wurtzite, d₃₃ was 2 to 20% from the measured one, and a soft crystal's coefficients, or those whose electrons' and atoms' parts largely cancel, can be much further off."}, "notes": ["The coefficients are the independent ones of one domain, in Voigt's notation, with x along a and y in the plane of a and b. e is for a held strain, and d for a free crystal. Both change sign in the inverted crystal.", "The remaining notes are on the crystal's structure and ground state.", "r²SCAN puts the magnetic metals Cr, Fe and Co too low in energy beside many of their compounds, so one that has been made can seem unstable, most of all where that element is among its competing phases."], "values": {"largest_longitudinal_e_C_per_m2": 0.14, "largest_longitudinal_d_pC_per_N": 0.5, "largest_shear_d_pC_per_N": 0.9, "size_of_hydrostatic_d_pC_per_N": 0.5, "largest_longitudinal_g_mV_m_per_N": 1.6, "largest_thickness_coupling_k2_percent": 0.0, "largest_shear_thickness_coupling_k2_percent": 0.0, "largest_clamped_film_e31f_C_per_m2": 0.09, "largest_harvesting_figure_GPa": 0.03, "e_C_per_m2": {"e11": -0.09, "e12": 0.02, "e13": 0.02, "e15": 0.0, "e24": -0.09, "e26": -0.05, "e31": -0.05, "e32": -0.09, "e33": -0.1, "e35": 0.0}, "d_pC_per_N": {"d11": -0.3, "d12": 0.2, "d13": 0.1, "d15": 0.0, "d24": -0.9, "d26": -0.3, "d31": 0.0, "d32": -0.3, "d33": -0.2, "d35": 0.0}, "elastic_constants_GPa": {"C11": 413, "C12": 115, "C13": 79.1, "C22": 307, "C23": 31.8, "C33": 449, "C44": 106, "C55": 196, "C66": 194, "C15": -2.3, "C25": -1.8, "C35": -7.8, "C46": -3.0}}, "structure": {"cell": {"a": 5.01, "b": 2.759, "c": 5.72, "beta": 90.67}, "sites": [["Fe", "1a", 0, 0, 0], ["Fe", "1b", 0.4839, 0.5, 0.5139], ["As", "1a", 0.8254, 0, 0.3768], ["P", "1a", 0.1757, 0, 0.6466], ["P", "1b", 0.3236, 0.5, 0.1382], ["P", "1b", 0.6671, 0.5, 0.8777]], "relaxed_in": "r²SCAN", "starting_structure": "a calculated one from the Open Quantum Materials Database"}, "ground_state": {"method": "r²SCAN", "program": "dft", "energy_above_hull_meV_per_atom": 29, "magnetic_order": "none"}, "notes_on_the_results": {"notes": ["The longitudinal e is largest in size along (x, y, z) = (0.12, 0.71, 0.70), at −0.14 C/m². Of that, −0.03 comes from the electrons with the atoms held, and −0.11 from the atoms' shifts, to which the vibration at 314 cm⁻¹ (50% P and 49% Fe, by kinetic energy) gives −0.11.", "A plate's most nearly longitudinal thickness vibration has a coupling k² of under 0.1%, however the plate is cut. A shear thickness vibration's k² is under 0.1% in any cut.", "In a film that its substrate holds in the plane, the transverse coefficient e₃₁,f, which is the charge on its faces for a stretch in the plane, is up to 0.09 C/m² in size, with the film's normal along (x, y, z) = (0.36, 0.88, 0.31). With that normal, e₃₁,f is +0.09 C/m² for a stretch along (x, y, z) = (0.42, −0.45, 0.79), against −0.03 for one across that. Of the +0.09, +0.03 comes from the electrons with the atoms held, and +0.06 from the atoms' shifts, to which the vibration at 314 cm⁻¹ (50% P and 49% Fe, by kinetic energy) gives +0.08. The harvesting figure e₃₁,f²/ε is under 0.1 GPa.", "In size, the largest longitudinal d is 0.5 pC/N, along (x, y, z) = (0.00, 0.77, 0.64). The largest voltage coefficient g of a plate with electrodes on its faces, which is d over the free crystal's permittivity, both along its normal, is 1.6 mV m/N, along (x, y, z) = (0.00, 0.73, 0.69). The largest shear coefficient of any cut is 0.9 pC/N in size, with the field along b, and the shear in a plane that contains the field. The hydrostatic coefficient, which is the polarisation that an equal pressure on all sides gives, is 0.5 pC/N in size.", "The remaining notes are on the crystal's structure and ground state.", "At its size, the gap in r²SCAN is typically 20 to 40% too narrow, by our tests, and can be under half the real one."]}, "run_times": {"this_property": ["r²SCAN DFPT Γ-point phonons, permittivity and Born charges with their ground state (6 atoms, 270 k-points, further k-points of its own for the field's response): 33 s on 16 vCPUs (AMD EPYC).", "r²SCAN single point with Berry-phase polarisation, 5 runs (6 atoms, 1,152 k-points): 34 to 45 s each on 4 vCPUs (AMD EPYC), summing to 3.2 min.", "r²SCAN single point with Berry-phase polarisation, 4 runs (6 atoms, 1,152 k-points): 15 to 21 s each on 16 vCPUs (AMD EPYC), summing to 74 s.", "Together these used 41 vCPU-minutes."]}}